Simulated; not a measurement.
{"formula": "MnAgAu2", "space_group": "I-4m2", "property": "a calculation that gave no result", "of": {"calculation": "magnetocrystalline anisotropy", "settings": {"functional": "r2SCAN", "self-consistent": false}}, "method": {"name": "magnetocrystalline anisotropy, for the crystal as relaxed in r²SCAN", "program": "dft"}, "notes": ["The remaining notes are on the crystal's structure and ground state.", "A non-collinear magnetic order, of which none was calculated, may be lower.", "r²SCAN can give a metal moments that are too large, or that the real one lacks, and can choose the wrong order."], "caution": "The crystal's structure or ground state is in some doubt; see the notes after the results.", "structure": {"cell": {"a": 4.04, "c": 8.292}, "sites": [["Mn", "2a", 0, 0, 0], ["Ag", "2c", 0, 0.5, 0.25], ["Au", "2b", 0, 0, 0.5], ["Au", "2d", 0, 0.5, 0.75]], "relaxed_in": "r²SCAN", "starting_structure": "a calculated one from the Alexandria database"}, "ground_state": {"method": "r²SCAN", "program": "dft", "energy_above_hull_meV_per_atom": 48, "magnetic_order": "antiferromagnetic"}, "notes_on_the_results": {"notes": ["The anisotropy is not settled, since the spins' response to spin–orbit coupling comes out unstable. An unstable response may be the method's fault, or the calculated collinear order may be no minimum.", "The remaining notes are on the crystal's structure and ground state.", "In its magnetic order, a distortion strains the crystal by up to 0.3%, which is averaged out in the structure that is given."]}, "run_times": {"this_calculation": ["r²SCAN single point with force-theorem magnetic anisotropy, stopped by an error, 3 runs (16 atoms, 150 k-points, spin-polarised): 2.4 to 4.8 min each on 16 vCPUs, summing to 11 min."]}}